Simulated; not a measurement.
{"formula": "CuCoV4O12", "space_group": "P1", "property": "lattice thermal conductivity", "of": {"temperature_K": 300}, "method": {"name": "the phonons' Boltzmann equation with three-phonon, four-phonon and isotope scattering but none by spins, and wave-like tunnelling between branches, on forces from r²SCAN+U", "program": "The DFT code, phono3py 4.13 and FourPhonon 1.3, with our own scripts for the force constants", "known_error": "In our test of r²SCAN near 300 K on 7 crystals with such strongly damped phonons, it was typically a factor of 1.4 from the measured value, and mostly too low. None of those was a metal or a magnet, or held hydrogen."}, "notes": ["The crystal is taken as perfectly ordered, and any mixing of its elements on one kind of site, as in a solid solution, would usually lower the conductivity, and greatly if their masses differ widely.", "The conductivity is a mean over directions, for the perfect lattice as it is at 0 K, whether or not that survives to this temperature.", "The force constants were fitted to the forces in 142 randomly displaced supercells, with Born charges found by perturbation theory with PBEsol+U, on the crystal as relaxed in that, with a U of 3.32 eV on Co, 7 eV on Cu and 2.4 eV on V.", "The forces are those of the antiferromagnetic state that was calculated, at 0 K. Heat that the spins carry is left out, and so is their scattering of phonons. That scattering would lower the lattice's part, above all where the spins are disordered. In our test at 300 K, MnF₂, MnO and MnTe, and NiO and Fe₂O₃ with a U, came out at 0.7 to 1.4 times their measured conductivities, but Cr₂O₃ at 3.4 times.", "The strongest bonds set the cubic forces' share, which says little of a loosely held atom.", "The carriers' medians are weighted by the heat that each mode carries, and that of the free path needn't be the product of the other two. These medians follow whichever modes still carry the heat, so more scattering can raise them.", "Branches are counted from the lowest at each wavevector.", "The phonons' mesh has 441 wavevectors, and a listed mode's share of the heat is that of all its equivalent wavevectors together. The modes nearest Γ also stand for the longer waves that the mesh misses, so their shares, and those of the lowest frequencies, depend on the mesh. The four-phonon rates are sampled at random, so the lifetime and share of a mode that is scattered mostly that way can be far off.", "Tunnelling between branches is in the conductivity, and is left out of the shares of the heat and of the medians.", "An element's sites are numbered in the order in which the structure lists them.", "The heat capacity and the diffusivity too are the vibrations' alone.", "Wavevectors q are in the reciprocal axes of the conventional cell.", "The remaining notes are on the crystal's structure and ground state.", "r²SCAN binds monovalent Cu in oxides too weakly against divalent Cu and the metal, by about 0.1 eV for each Cu atom in our test against measurement. So it makes Cu₂O unstable against CuO and Cu, though the real one is stable.", "r²SCAN+U can choose the wrong magnetic order, or give one to a crystal that really has none.", "With a U, an order of the d orbitals can distort a crystal far more than it really does."], "caution": "Some of these results are doubtful; see the notes after them.", "values": {"conductivity_W_per_m_K": 2.2, "conductivity_by_axis_W_per_m_K": {"a": 2.7, "b": 2.0, "c": 2.0}, "principal_conductivities_W_per_m_K": [1.7, 2.0, 2.8], "isotopically_pure_conductivity_W_per_m_K": 2.2, "conductivity_in_100_nm_grains_W_per_m_K": 1.9, "conductivity_by_axis_within_one_100_nm_grain_W_per_m_K": {"a": 2.4, "b": 1.8, "c": 1.8}, "frequency_below_which_heat_is_carried_in_100_nm_grains_cm-1": {"50%": 68, "90%": 538}, "percent_of_heat_by_the_lowest_three_branches_in_100_nm_grains": 54, "lattice_thermal_diffusivity_mm2_per_s": 0.94, "isochoric_heat_capacity_MJ_per_m3_K": 2.31, "heat_carriers": {"median_free_path_nm": 6.4, "median_speed_km_per_s": 2.6, "median_lifetime_ps": 2.5, "percent_of_heat_capacity_that_carries_half_the_heat": 1.3}, "frequency_below_which_heat_is_carried_cm-1": {"50%": 55, "90%": 367}, "percent_of_heat_by_frequency_cm-1": {"0 to 100": 68, "100 to 200": 14, "200 to 300": 5, "300 to 400": 3, "400 to 500": 0, "500 to 600": 2, "600 to 700": 1, "700 to 800": 4, "over 800": 2}, "percent_of_heat_by_branch": {"1": 23, "2": 23, "3": 15, "4": 4, "5": 3, "6": 1, "7 to 54": 31}, "modes_that_carry_the_most_heat": [{"branch": 1, "at": "q = (1/9, 0, 0)", "equivalent_wavevectors": 2, "frequency_cm-1": 18, "speed_km_per_s": 2.7, "lifetime_ps": 41, "percent_of_heat": 2.5}, {"branch": 3, "at": "q = (0, 1/7, 0)", "equivalent_wavevectors": 2, "frequency_cm-1": 41, "speed_km_per_s": 5.2, "lifetime_ps": 9.0, "percent_of_heat": 2.3}, {"branch": 2, "at": "q = (0, 0, 1/7)", "equivalent_wavevectors": 2, "frequency_cm-1": 21, "speed_km_per_s": 3.0, "lifetime_ps": 26, "percent_of_heat": 2.3}, {"branch": 2, "at": "q = (1/9, 0, 0)", "equivalent_wavevectors": 2, "frequency_cm-1": 19, "speed_km_per_s": 2.8, "lifetime_ps": 34, "percent_of_heat": 2.1}, {"branch": 1, "at": "q = (0, 1/7, 0)", "equivalent_wavevectors": 2, "frequency_cm-1": 20, "speed_km_per_s": 2.9, "lifetime_ps": 27, "percent_of_heat": 2.1}, {"branch": 1, "at": "q = (0, 0, 1/7)", "equivalent_wavevectors": 2, "frequency_cm-1": 21, "speed_km_per_s": 2.8, "lifetime_ps": 29, "percent_of_heat": 2.1}, {"branch": 2, "at": "q = (0, 1/7, 0)", "equivalent_wavevectors": 2, "frequency_cm-1": 22, "speed_km_per_s": 2.9, "lifetime_ps": 26, "percent_of_heat": 2.0}, {"branch": 3, "at": "q = (0, 0, 1/7)", "equivalent_wavevectors": 2, "frequency_cm-1": 41, "speed_km_per_s": 5.1, "lifetime_ps": 7.6, "percent_of_heat": 1.9}], "heat_capacity_weighted_anharmonic_linewidth_percent_of_frequency": 4.5, "cubic_forces_at_classical_thermal_displacements_percent_of_harmonic": 16, "four_phonon_percent_of_heat_carrying_phonons_scattering": 22, "tunnelling_percent_of_conductivity": 27}, "structure": {"cell": {"a": 5.845, "b": 6.562, "c": 6.577, "alpha": 83.76, "beta": 76.05, "gamma": 75.6}, "sites": [["Cu", "1a", 0, 0, 0], ["Co", "1a", 0.5035, 0.8359, 0.1631], ["V", "1a", 0.0143, 0.5289, 0.8769], ["V", "1a", 0.4853, 0.3073, 0.2942], ["V", "1a", 0.5182, 0.7083, 0.6917], ["V", "1a", 0.9916, 0.1203, 0.4715], ["O", "1a", 0.023, 0.2927, 0.9972], ["O", "1a", 0.1, 0.9509, 0.2739], ["O", "1a", 0.1917, 0.2873, 0.4383], ["O", "1a", 0.3063, 0.5448, 0.7362], ["O", "1a", 0.4227, 0.8832, 0.8756], ["O", "1a", 0.4676, 0.5412, 0.1719], ["O", "1a", 0.5276, 0.833, 0.4597], ["O", "1a", 0.5855, 0.1239, 0.1181], ["O", "1a", 0.6995, 0.2656, 0.4555], ["O", "1a", 0.8141, 0.5635, 0.7085], ["O", "1a", 0.9012, 0.7262, 0.0472], ["O", "1a", 0.983, 0.9986, 0.7068]], "relaxed_in": "r²SCAN+U (U = 2.3 eV on Co and 1 eV on V)", "starting_structure": "a calculated one from the Alexandria database"}, "ground_state": {"method": "r²SCAN+U", "program": "dft", "energy_above_hull_meV_per_atom": 9, "magnetic_order": "antiferromagnetic", "kind_of_order_is_decided_in_this_method": false}, "notes_on_the_results": {"notes": ["Those differ slightly, which adds to the error of any difference between the runs, and can by itself fail a check.", "The direction of the lowest principal value lies 46° from the normal to a and b.", "The conductivity would be 24% higher without four-phonon scattering, and unchanged in the relaxation-time approximation.", "Our own correction for the longest sound waves, which phono3py's mesh samples poorly, gives 10% of the conductivity.", "The grains' walls are taken to scatter every phonon. The conductivity in grains includes 0.59 W/(m K) of tunnelling, which was calculated again with the walls' scattering added to the modes' widths. The values by axis within one grain include tunnelling.", "Tunnelling isn't calculated again for the mean values without four-phonon scattering and with one isotope of each element, but is held at 0.59 W/(m K).", "By the fitted force constants, the lowest optical mode at Γ is 76 cm⁻¹, with 59% of its kinetic energy on O (12% on O7 and 11% on O6) and 35% on V; and the lowest mode of the waves that double the cell, at q = (0, 1/2, 1/2), is 17 cm⁻¹, with 56% of its kinetic energy on O and 43% on V (13% on V2 and 12% on V3). Under 40 cm⁻¹ the fit can be off by tens of cm⁻¹, and can hide a weak instability. A mode can be low because its atoms are heavy, so these shares needn't show which atom is held most loosely.", "At 300 K its phonons are strongly damped. Heat then also shifts their frequencies, which is left out, and can change the value by a third or more.", "A separate calculation of its harmonic spectrum, by frozen waves, found no imaginary mode at its own wavevectors.", "The remaining notes are on the crystal's structure and ground state.", "The crystal's structure is within 0.1 Å of space group C2.", "The crystal's relaxation began in space group C2 with 18 atoms in the primitive cell, and didn't keep that symmetry.", "The magnetic order is undecided, since the lowest states are too close to rank with confidence.", "The gap depends on the order: in r²SCAN+U and on the same k-points, another state, with a net moment of 4.0 μB per formula unit, has a gap that is 0.08 eV narrower.", "The crystal has moments on Cu, which has no U, and in our tests on such compounds the gap in r²SCAN+U was typically a third of HSE06's."]}, "run_times": {"this_property": ["Drawing of randomly displaced supercells: 6 s on 4 vCPUs (AMD EPYC).", "r²SCAN+U single point, 139 runs (spin-polarised): from 1.9 min (108 atoms, 6 k-points) to 57 min (180 atoms, 6 k-points) on 16 vCPUs, summing to 32 h.", "r²SCAN+U single point (180 atoms, 2×2×2 k-mesh, spin-polarised): 26 min on 32 vCPUs (Intel Xeon).", "r²SCAN+U single point, with its SCF unconverged, 6 runs (spin-polarised): from 25 min (108 atoms, 6 k-points) to 2.8 h (180 atoms, 6 k-points) on 16 vCPUs (Intel Xeon), summing to 9.1 h.", "r²SCAN+U single point, 6 runs (spin-polarised): from 55 min (108 atoms, 6 k-points) to 5.0 h (144 atoms, 6 k-points) on 32 vCPUs (Intel Xeon), summing to 19 h.", "PBEsol+U single point, 3 runs (36 atoms, spin-polarised): from 44 s (24 k-points) to 2.7 min (96 k-points) on 16 vCPUs (Intel Xeon), summing to 4.4 min.", "PBEsol+U search for the lowest filling of the orbitals (36 atoms, 6 k-points, spin-polarised, light settings): 6.8 min on 4 vCPUs (Intel Xeon).", "PBEsol+U relaxation (36 atoms, 24 k-points, spin-polarised, 7 steps): 59 s on 16 vCPUs (Intel Xeon).", "PBEsol+U single point with band energies, 2 runs (36 atoms, 96 k-points, spin-polarised): 3.2 min (bands at 29 k-points) and 3.5 min (bands at 112 k-points) on 16 vCPUs (Intel Xeon).", "PBEsol+U DFPT permittivity and Born charges with their ground state (36 atoms, 60 k-points, 240-point k-mesh for the field's response in a reduced basis, spin-polarised): 29 min on 32 vCPUs (Intel Xeon).", "phono3py and FourPhonon, phonon Boltzmann transport with three-phonon scattering and randomly sampled four-phonon processes, after a fit of force constants to given forces (18 atoms, 441 three-phonon q-points): 39 min on 32 vCPUs (Intel Xeon).", "Together these used 1334 vCPU-hours."]}}